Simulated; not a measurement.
{"formula": "La2Ti2SiO9", "space_group": "C2/m", "property": "point defect", "of": {"defect": "N on O's site", "site": ["O", "4i", 0.4726, 0, 0.814]}, "method": {"name": "DD-RSH-CAM supercell at one k-point, with the atoms held where r²SCAN left them after a search in PBEsol, and corrected for its size", "program": "VASP 6.6.1, with our DFT code for the band gap and the permittivities, and pydefect 0.10.1 for the correction", "known_error": "Four deep acceptors' levels were 0.4 to 1.2 eV deeper than measured."}, "notes": ["Only the nearest neighbours are listed, so longer bonds may be left out.", "The remaining notes are on the crystal's structure and ground state.", "In a wide-gap oxide of Ti, V, Nb, Ta, Mo or W, the gap in r²SCAN is typically 0 to 15% below the measured edge of absorption, by our tests."], "caution": "Some of these results are doubtful; see the notes after them.", "structure": {"cell": {"a": 17.025, "b": 5.744, "c": 7.66, "beta": 111.09}, "sites": [["La", "4i", 0.1057, 0, 0.6947], ["La", "4i", 0.2114, 0, 0.3042], ["Ti", "4g", 0, 0.2412, 0], ["Ti", "4i", 0.4187, 0, 0.5523], ["Si", "4i", 0.3382, 0, 0.0208], ["O", "4h", 0, 0.2783, 0.5], ["O", "4i", 0.0242, 0, 0.1779], ["O", "4i", 0.2451, 0, 0.8695], ["O", "4i", 0.3463, 0, 0.2368], ["O", "4i", 0.4726, 0, 0.814], ["O", "8j", 0.1169, 0.2576, 0.0126], ["O", "8j", 0.1605, 0.2604, 0.4819]], "relaxed_in": "r²SCAN", "starting_structure": "a measured one from the Crystallography Open Database"}, "values": {"host_band_gap_eV": 5.54, "stable_charges": null, "transition_levels": [{"charges": "+3/+2", "above_valence_band_eV": 2.09, "below_conduction_band_eV": 3.45}, {"charges": "+2/-1", "above_valence_band_eV": null, "below_conduction_band_eV": null}]}, "ground_state": {"method": "r²SCAN", "program": "our DFT code", "energy_above_hull_meV_per_atom": 0, "magnetic_order": "none"}, "notes_on_the_results": {"notes": ["Charges from +3 to −1 were calculated, in a supercell of 84 atoms whose images lie 9.6 Å apart. There, at one mean-value k-point, away from Γ, VASP relaxed 17 defect structures with PBEsol, and then, with r²SCAN, the best at each charge that the defect held. A relaxation stops, often at its first step in the second functional, once it is predicted to gain under 4 meV more in the first or 8 meV in the second, and that gain is counted. One that runs out of steps may have up to 50 meV left. The size correction (after Kumagai and Oba) uses a static permittivity of 26 to 40 by axis. Of three sites it is on the one that is lowest at a charge of −1, by 0.47 and 0.69 eV in PBEsol. Its other charges were started only there, and on another site its levels may differ. Of the seven sites that O has, only three were calculated.", "VASP then ran DD-RSH-CAM on five of the defect's structures and on the perfect cell, with the atoms held. Those are the states that were stable in r²SCAN or might become so, and the hybrid hasn't tested any other charge. The valence-band top is the perfect cell's highest level, moved by r²SCAN's step from its k-point to the true top, and the gap of 5.5 eV is DD-RSH-CAM's by our DFT code. DD-RSH-CAM's share of exact exchange falls from 100% at short range to 22% at long range, which is the inverse of the crystal's electronic permittivity, and is half way between at 0.3 Å. Where a band edge is made of d levels whose shell isn't full, DD-RSH-CAM's gap can be far too wide: by 1 to 3 eV in the monoxides from MnO to NiO (Liu et al., 2020, J. Phys.: Condens. Matter 32, 015502). In our tests it is 0.7 eV too wide in TiO₂, whose shell is empty, and in LiCoO₂, whose cobalt has no moment, it is 6.5 eV where HSE06 gives 4.2.", "The study in r²SCAN has these doubts. The closed shell at a charge of +1 came out unstable beside a stable open one, from whose structure it wasn't started. So a lower form or spin of it may have been missed, and its energy and levels aren't settled. The hybrid ran only on its structures, so a level beside a charge of +1 isn't settled here either.", "As the Fermi level rises through the gap, the defect's charge seems to go from +3 to +2, then −1. (+3/+2) lies 2.09 eV above the valence-band top and 3.45 eV below the conduction-band bottom. (+2/−1) isn't settled, and came out 2.75 eV above the valence-band top and 2.79 eV below the conduction-band bottom. It takes more than one electron at once (negative U), and there the charge +1 lies 0.56 eV higher and 0 lies 0.08 eV higher.", "Counting from the valence-band top, the study from r²SCAN's energies, in HSE06's gap of 4.3 eV, has (+3/+2) at 1.43 eV; (+2/−1) at 1.87 eV. That puts (+3/+2) 2.82 eV and (+2/−1) 2.39 eV below HSE06's conduction-band bottom. Not all of that study's levels are settled.", "At a charge of −1, it has 3 Ti at 1.90 Å, where O had 3 Ti at 1.88 to 1.99 Å. At a charge of +2, with one unpaired electron and 87% of the atoms' spin on one N and one O, it has 1 O at 1.34 Å and 2 Ti at 1.96 to 2.14 Å, where O had 3 Ti at 1.88 to 1.99 Å (of which 1 Ti is now 2.75 Å away), and lies 0.8 Å off the site, and one O atom has moved 1.0 Å towards the defect's site. At a charge of +3, it has 1 O at 1.25 Å and 1 Ti at 2.00 Å, where O had 3 Ti at 1.88 to 1.99 Å (of which 2 Ti are now 2.27 to 3.08 Å away), and lies 1.0 Å off the site, and one O atom has moved 0.9 Å towards the defect's site.", "At a charge of +3, DD-RSH-CAM leaves a force of 1.9 eV/Å, net of any in the perfect cell, on an atom, so that state might gain up to some tenths of an eV by relaxing."]}, "run_times": {"this_property": ["Our DFT code, r²SCAN DFPT permittivity and Born charges with their ground state (28 atoms, 36 k-points, further k-points of its own for the field's response): 30 s on 16 vCPUs (AMD EPYC).", "Our DFT code, RPA@r²SCAN dielectric matrix at one q-point with its ground state (28 atoms, 3 k-points, 1,458 empty bands, 150 eV screening cutoff): 51 s on 16 vCPUs (AMD EPYC).", "Our DFT code, DD-RSH-CAM single point (28 atoms, 16 k-points): 93 s on 16 vCPUs (AMD EPYC).", "Our DFT code, DD-RSH-CAM's screened stand-in single point with band energies (28 atoms, 16 k-points, bands at 2 k-points): 2.3 min on 16 vCPUs (AMD EPYC).", "Our DFT code, r²SCAN single point (28 atoms, 36 k-points): 7 s on 16 vCPUs (AMD EPYC).", "Our DFT code, HSE06 single point with band energies (28 atoms, 16 k-points, bands at 2 k-points): 2.2 min on 16 vCPUs (AMD EPYC).", "Our DFT code, r²SCAN single point with band energies (28 atoms, 60 k-points, bands at 4 k-points): 20 s on 4 vCPUs (AMD EPYC 9R45).", "Our DFT code, r²SCAN DFPT Γ-point phonons, permittivity and Born charges with their ground state (28 atoms, 36 k-points, further k-points of its own for the field's response): 93 s on 16 vCPUs (AMD EPYC).", "pydefect, finite-size charge corrections, 23 runs: 2 to 3 s each on 4 vCPUs, summing to 50 s.", "Its runs, timed or not, include those on the perfect crystal, and the semilocal search for the defect's structures."]}}